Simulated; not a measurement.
{"formula": "Cs2AgInCl6", "space_group": "Fm-3m", "property": "the gap in a hybrid made for molecules, with unscreened exchange at long range", "method": {"name": "a long-range corrected hybrid, starting from the crystal as relaxed in r²SCAN+rVV10", "program": "dft", "settings": {"hybrid": "LC-wPBE"}, "run_in": "LC-ωPBE", "as_run": ["The DFT code calculated the crystal as relaxed in r²SCAN+rVV10, with no atom moved, in LC-ωPBE, which has no exact exchange at short range and 100% at long range, on PBE."], "in_general": "CAM-B3LYP (Yanai et al., 2004) and LC-ωPBE (Vydrov and Scuseria, 2006) lack a crystal's screening. Spin–orbit coupling and zero-point motion are left out. Allowing for those, in our tests CAM-B3LYP's gaps were 1 to 3 eV too wide in semiconductors and main-group oxides, and LC-ωPBE's 4 to 5, reaching 5 and 7 with partly filled d shells. CAM-B3LYP was within about 1 eV in alkali halides and alkaline-earth fluorides. The DFT code gives the levels and the moments. Our own scripts find the band edges, taking levels between the k-mesh's points from a like hybrid of shorter range."}, "notes": ["The DFT code calculated the crystal as relaxed in r²SCAN+rVV10, with no atom moved, in LC-ωPBE, which has no exact exchange at short range and 100% at long range, on PBE."], "structure": {"cell": {"a": 10.423}, "sites": [["Cs", "8c", 0.25, 0.25, 0.25], ["Ag", "4a", 0, 0, 0], ["In", "4b", 0.5, 0.5, 0.5], ["Cl", "24e", 0.2576, 0, 0]], "relaxed_in": "r²SCAN+rVV10", "starting_structure": "a measured one from the Crystallography Open Database"}, "values": {"band_gap_by_LC-ωPBE_in_eV": 7.46}, "notes_on_the_results": {"notes": ["Band gap (LC-ωPBE): 7.46 eV, direct, at Γ. r²SCAN+rVV10's own gap is 1.54 eV, and direct."]}, "run_times": {"this_calculation": ["LC-ωPBE single point (10 atoms, 3×3×3 k-mesh): 17 s on 16 vCPUs (Intel Xeon).", "The DFT code, double-range-separated hybrid single point with band energies (10 atoms, 3×3×3 k-mesh, bands at 2 k-points): 55 s on 16 vCPUs (Intel Xeon).", "Together these used 19 vCPU-minutes."]}}